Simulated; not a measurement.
{"property": "capture of carriers at a defect's level", "host": "hexagonal La₂O₃", "formula": "La2O3", "space_group": "P-3m1", "defect": "Sb on a site of La", "symbol": "Sb_La", "level": "(+2/+1)", "method": "Every value is calculated by DFT, and not measured, in our plane-wave PAW DFT code. Each is under its method's name: the screened hybrid HSE06; DD-r²SCAN, which is r²SCAN with a share of 1/ε∞ = 0.225 of unscreened exact exchange; the middle-range hybrid HISS; or plain r²SCAN, whose gap is too narrow. The cell has 120 sites, on r²SCAN's lattice, with one mean-value k-point and smooth cutoffs centred on 510 eV (HSE06 and HISS) and 540 eV (DD-r²SCAN and r²SCAN). Each charge's start came from a search of many sites, shapes and spins in r²SCAN and HSE06. HSE06 relaxed those starts. To find two states that a downhill path joins, one charge's structure is then given the other charge and relaxed. Each method relaxed both states at those spins, and followed each along the line through the minima, with closed shells kept unpolarised. Lower electronic states were searched for at both minima's structures, and not at the other points. The points take a looser SCF tolerance than the default, which moved a test's energy by under 0.2 meV. Where the carrier leaves its orbital on the defect, the difference of the two curves is extended as a straight line. Levels have Kumagai and Oba's correction (Phys. Rev. B 89, 195205), and count from that method's own band edges. The ions beyond the cell are added, as a second vibration that a point charge displaces, to the relaxation energies, Huang–Rhys factors, light, barriers and cross-sections. Cross-sections follow Alkauskas, Yan and Van de Walle (Phys. Rev. B 90, 075202), on each method's anharmonic curves. All take HSE06's electron–phonon coupling with the bands within 26 meV of the edge, uncorrected for the cell's charge, and a point charge's Sommerfeld factor at HSE06's harmonic mean mass. That analysis is by our own code. There is no spin–orbit coupling, dispersion term, vibrational entropy or narrowing of the gap by vibrations.", "lab_check": {"result": "This kind missed most of the marks that were set before it was compared with measurements. Only its levels passed. The figures are HSE06's, mostly for Si, Ge and GaN, and no gate oxide or silicon nitride was checked.", "levels": "Passed in HSE06 and DD-r²SCAN, and missed in the other two. 55 of 57 were found, and missed by 0.13 eV on average (10% of the gap), and by up to 0.67. DD-r²SCAN's missed by 0.13, HISS's by 0.18 and r²SCAN's by 0.28. Differences within a host missed by 0.14 eV, which is 90% of their mean size, though those over 0.2 eV had the right sign in 93% of pairs. The only three in oxides (Ga₂O₃ and ZnO) were all about 0.4 eV too shallow (34 to 71% of their depth). HSE06's gaps of GaN and AlN are 8% too narrow, and the other hybrids' 5 to 16% too wide. Oxides' gaps may be further off.", "relaxation_energies": "Missed. 20 were too large by 0.17 eV on average (53% of the measured mean), as an offset and not a factor, and the other hybrids' were larger still. In GaN about 0.07 eV of that comes from how the measured ones are defined. Changes within a host were good to 28%, and those over 0.1 eV had the right sign in 96% of pairs. Ten phonon energies were 37% too low, largely as they leave out the ions beyond the cell.", "light": "Missed. All 16 energies were too low, by 0.45 eV on average (17%; DD-r²SCAN's missed by 12% and HISS's by 11%) and by up to 1.3 in ZnO, though changes over 0.2 eV within a host all had the right sign. Ten widths in GaN were within 11% on average, but their order was unreliable.", "cross_sections": "Missed badly. 30 of 44 got a value. The 16 that release under three times their relaxation energy were off by a median factor of 10, and by up to 10⁵. The other 14 were off by a median factor of about 6,000, and by up to 10¹⁰ or more, nearly all too low, as were all 7 at attractive centres.", "barriers": "Missed. The cross-sections' own had a value for only 11, which missed by 0.02 eV on average, or as much as their size. Of the 16 classical barriers on the curves, 8 were under 0.1 eV, and the rest were 0.12 to 2.3 eV. So a high barrier or a small cross-section here doesn't show that the real capture is slow."}, "known_error": "A random sample, of 69 levels of 25 defects, was repeated in HSE06 in a cell about twice as large, at one k-point. In gaps over 2 eV the levels moved by 0.3% of the gap on average, the relaxation energies by 1.5% of their mean and the barriers by 5% of theirs. In narrower gaps those were 1.3%, 7% and 27%, the last mostly in a few cases. Cross-sections typically moved under twofold, but at worst by over 10⁵ (in Ge). By the later, fuller set of those repeats, about one in nine distances between the minima, and one in seven Huang–Rhys factors, moved by 10% or more. Searching 26 crossings in all coordinates changed their barriers by about 20% of their mean, and lowered 5 by over 0.1 eV. In a small cell, VASP's HSE06 repeated 172 sums of the two relaxation energies to 0.3% of their mean in the wider gaps, and to 0.5% in the narrower. In one more it ended in another electronic state, and was 55% higher. A barrier that rests on an extended curve is rough. Searching 47 defects again, with three times the random moves, found a state that was over 0.1 eV lower at 5 of their 154 stable charges (3%), all in oxides.", "definitions": "Q is the mass-weighted distance along the straight line from the higher charge's minimum (x = 0) to the lower's (x = 1). A charge's relaxation energy is its energy at the other's structure above its own minimum. Its phonon energy is from the cell's curvature along Q about that minimum, and its Huang–Rhys factor counts the phonons in its relaxation. A barrier on the curves is the least classical energy at which the two states meet, with the carrier at its band's edge. Tunnelling or a crossing off the line can make a real activation energy far lower, and a repulsive centre's field adds to it. Marcus's is (released − λ)²/4λ, for the mean relaxation energy λ, where the two are within twofold. A capture is inverted if it releases more than the final charge's relaxation energy. Light's energies are vertical ones, between the level and that band's edge. They're given where they lie in the gap and both charges keep the carrier on the defect, and don't show that it glows. A width is at half height, for a Gaussian. It takes one vibration along the line for all those in the cell, and so is narrower than they would give wherever soft and stiff ones both take part. A cross-section is for direct capture by many phonons alone, into one final structure, and is the coefficient over √(3kT/m), with the density-of-states mass. It leaves out capture through excited or hydrogen-like states, other vibrations, Auger capture and light, so a real one can be far larger. The carrier is taken to be in its band, though many oxides trap holes by themselves. A host's atom between the sites, with an empty site beside it, has sometimes just swung aside by about 1 Å, with its bonds whole. A small v is a vacancy.", "notes_with_values_in_HSE06_unless_they_name_another_method": ["In this host HSE06 traps a hole with no defect, about 0.29 eV from its band's edge. So a defect binds one only by as much as its level is deeper than that.", "Some of these results are doubtful; see the notes after them."], "band_gap_eV": {"HSE06": 5.24, "DD-r²SCAN": 6.03, "HISS": 5.89, "r²SCAN": 4.23}, "level_above_valence_band_eV": {"HSE06": 3.37, "DD-r²SCAN": 3.84, "HISS": 4.02, "r²SCAN": 2.55}, "distance_between_the_minima_u½Å": {"HSE06": 7.65, "DD-r²SCAN": 7.48, "HISS": 7.66, "r²SCAN": 6.77}, "longest_move_of_an_atom_Å": {"HSE06": 0.82, "DD-r²SCAN": 0.83, "HISS": 0.85, "r²SCAN": 0.75}, "part_of_each_relaxation_energy_from_ions_beyond_the_cell_eV": 0.31, "states": [{"charge": 2, "net_spin_μB": 0, "structure_in_HSE06": "One O lies between the sites, with 4 La at 2.30 to 2.52 Å and 3 O at 2.84 to 2.87 Å. One Sb lies on a 7-fold site of La, with 6 O at 2.01 to 2.05 Å. A 4-fold site of O is empty, 1.13 Å from the O and 2.66 Å from the Sb. Those two atoms are 3.79 Å apart.", "relaxation_energy_eV": {"HSE06": 2.52, "DD-r²SCAN": 2.64, "HISS": 2.78, "r²SCAN": 2.25}, "phonon_energy_meV": {"HSE06": 38, "DD-r²SCAN": 40, "HISS": 41, "r²SCAN": 37}, "Huang_Rhys_factor": {"HSE06": 63.0, "DD-r²SCAN": 63.0, "HISS": 65.0, "r²SCAN": 57.0}}, {"charge": 1, "net_spin_μB": 1, "structure_in_HSE06": "One O lies between the sites, with 4 La at 2.31 to 2.61 Å and 3 O at 2.87 to 2.89 Å. One Sb lies on a 7-fold site of La, with 4 O at 1.96 to 2.19 Å. A 4-fold site of O is empty, 1.06 Å from the O and 2.59 Å from the Sb. Those two atoms are 3.64 Å apart.", "relaxation_is_a_rough_one_from_an_extended_curve_in": "DD-r²SCAN", "relaxation_energy_eV": {"HSE06": 1.56, "DD-r²SCAN": 2.06, "HISS": 1.73, "r²SCAN": 1.48}, "phonon_energy_meV": {"HSE06": 20, "DD-r²SCAN": 22, "HISS": 23, "r²SCAN": 21}, "Huang_Rhys_factor": {"HSE06": 66.0, "DD-r²SCAN": 84.0, "HISS": 68.0, "r²SCAN": 62.0}}], "electron_capture": {"reaction": "Sb_La(+2) + e⁻ → Sb_La(+1)", "centre": "attractive", "energy_released_eV": {"HSE06": 1.87, "DD-r²SCAN": 2.19, "HISS": 1.87, "r²SCAN": 1.68}, "barrier_rests_on_an_extended_curve_in": "HSE06, DD-r²SCAN and r²SCAN", "barrier_on_the_curves_eV": {"HSE06": 0.06, "DD-r²SCAN": 0.0, "HISS": 0.01, "r²SCAN": 0.02}, "Marcus's_barrier_eV": {"HSE06": 0.0, "DD-r²SCAN": 0.0, "HISS": 0.02, "r²SCAN": 0.0}, "emitted_light_eV": {"HSE06": 0.31, "HISS": 0.14, "r²SCAN": 0.19}, "absorbed_light_that_frees_the_carrier_eV": {"HSE06": 4.39, "DD-r²SCAN": 4.83, "HISS": 4.65, "r²SCAN": 3.93}, "doubts_on_the_cross_section": "The coupling along the line is very weak, as it is where symmetry forbids it, so other vibrations, or a band just past the edge, may carry the capture. With the coupling at Sb_La(+2) instead, HSE06 gives 2e-17 cm². An attractive centre often captures much faster through its hydrogen-like states.", "direct_multiphonon_cross_section_at_300_K_cm²": {"HSE06": 3.5e-15, "DD-r²SCAN": 9.7e-15, "HISS": 1.1e-14, "r²SCAN": 6.4e-15}, "its_range_among_the_hybrids_in_decades": 0.5, "in_HSE06": {"coupling_eV_per_u½Å": 0.0024, "coupling_taken_at": "Sb_La(+1)", "Sommerfeld_factor_at_300_K": 13.0, "coefficient_at_300_K_cm³_per_s": 4e-08, "cross_section_cm²": {"150 K": 5.8e-15, "450 K": 2.7e-15}, "its_activation_energy_near_300_K_eV": -0.02}}, "hole_capture": {"reaction": "Sb_La(+1) + h⁺ → Sb_La(+2)", "centre": "repulsive", "energy_released_eV": {"HSE06": 3.37, "DD-r²SCAN": 3.84, "HISS": 4.02, "r²SCAN": 2.55}, "barrier_on_the_curves_eV": {"r²SCAN": 0.03}, "Marcus's_barrier_eV": {"HSE06": 0.22, "DD-r²SCAN": 0.24, "HISS": 0.34, "r²SCAN": 0.06}, "emitted_light_eV": {"HSE06": 0.85, "DD-r²SCAN": 1.2, "HISS": 1.24, "r²SCAN": 0.29}, "its_width_at_0_K_eV": {"HSE06": 0.41, "DD-r²SCAN": 0.42, "HISS": 0.42}, "absorbed_light_that_frees_the_carrier_eV": {"HSE06": 4.93, "HISS": 5.75, "r²SCAN": 4.03}, "doubts_on_the_cross_section": "With the coupling at Sb_La(+1) instead, HSE06 gives 8.7e-21 cm².", "direct_multiphonon_cross_section_at_300_K_cm²": {"HSE06": 1.2e-19, "DD-r²SCAN": 3.2e-22, "HISS": 1.7e-22, "r²SCAN": 3.5e-17}, "its_range_among_the_hybrids_in_decades": 2.8, "in_HSE06": {"coupling_eV_per_u½Å": 0.0047, "coupling_taken_at": "Sb_La(+2)", "Sommerfeld_factor_at_300_K": 0.02, "coefficient_at_300_K_cm³_per_s": 9.2e-13, "cross_section_cm²": {"150 K": 9.9e-21, "450 K": 6.2e-19}, "its_activation_energy_near_300_K_eV": 0.1}}, "agreement_between_methods": {"the_level_lies": {"in the gap's upper half": "HSE06, DD-r²SCAN, HISS and r²SCAN"}, "the_lower_barrier_on_the_curves_is": {"the electron's": "HSE06, DD-r²SCAN and HISS", "neither, within 0.05 eV or both too high": "r²SCAN"}, "the_electron's_capture_is": {"inverted": "HSE06, DD-r²SCAN, HISS and r²SCAN"}, "the_hole's_capture_is": {"inverted": "HSE06, DD-r²SCAN, HISS and r²SCAN"}, "range_of_λ_among_the_hybrids_as_percent_of_its_mean": 14}, "atoms_in_HSE06": {"orbital_that_takes_the_carrier": "By Löwdin's projections at x = 0.43 and one k-point, which can make like atoms differ, it has 33% on Sb1 (mostly s), 10% on O5 (mostly p), 9% on O6 (mostly p), 9% on O7 (mostly p) and 7% on O3 (mostly p), and 5% on the half of the atoms that is furthest from the defect.", "bonds_and_near_distances_that_change_most_Å_from_+2_to_+1": ["O7–La12 3.488 → 2.536", "O6–La10 3.466 → 2.543", "O7–Sb1 2.054 → 2.961", "O6–Sb1 2.053 → 2.916", "O5–La11 3.467 → 3.144", "O6–La9 2.936 → 2.635"], "columns": "atom | place at x = 0, in Å from the defect's middle | move to x = 1, in Å | moments at x = 0 and 1, in μB | Bader charges likewise", "nearest_atoms": ["Sb1 | 0.00 0.01 2.15 | 0.12 -0.09 -0.07 | 0.00 0.30 | 2.98 2.27", "O1 | 0.00 0.00 -1.64 | 0.01 -0.02 0.08 | 0.00 0.00 | -1.38 -1.39", "O2 | 0.00 -1.74 1.14 | -0.01 -0.06 0.02 | 0.00 0.04 | -1.37 -1.36", "O3 | -1.51 0.87 1.12 | 0.01 -0.02 0.14 | 0.00 0.15 | -1.36 -1.34", "O4 | 1.51 0.87 1.12 | 0.03 0.03 0.04 | 0.00 0.04 | -1.36 -1.36", "O5 | 1.48 -0.83 3.29 | 0.23 -0.15 -0.01 | 0.00 0.22 | -1.40 -1.35", "O6 | -1.48 -0.83 3.30 | -0.61 -0.47 0.24 | 0.00 0.07 | -1.40 -1.43", "O7 | 0.00 1.73 3.27 | 0.06 0.78 0.24 | 0.00 0.07 | -1.40 -1.43", "La1 | 0.00 -2.27 -1.27 | -0.02 -0.05 -0.02 | 0.00 0.00 | 2.15 2.15", "La2 | -1.99 1.12 -1.28 | 0.00 -0.02 0.04 | 0.00 0.01 | 2.15 2.14", "La3 | 1.99 1.12 -1.28 | 0.00 0.04 -0.01 | 0.00 0.00 | 2.15 2.15", "La4 | 0.00 0.12 -4.16 | 0.01 -0.07 0.00 | 0.00 0.00 | 2.14 2.14", "O8 | 0.00 2.60 -2.78 | 0.03 -0.03 -0.01 | 0.00 0.00 | -1.44 -1.45", "O9 | -2.31 -1.30 -2.73 | 0.02 0.00 0.00 | 0.00 0.00 | -1.44 -1.45", "La5 | -1.95 3.31 1.89 | 0.05 0.05 0.06 | 0.00 0.01 | 2.15 2.15", "La6 | 1.95 3.31 1.89 | -0.03 0.10 0.05 | 0.00 0.00 | 2.15 2.15", "La7 | 3.84 0.03 1.92 | 0.06 -0.01 0.01 | 0.00 0.01 | 2.15 2.15", "La8 | -3.84 0.03 1.92 | -0.03 -0.07 0.05 | 0.00 0.01 | 2.15 2.15", "La9 | -1.90 -3.38 1.91 | -0.09 -0.02 0.04 | 0.00 0.00 | 2.15 2.15", "La10 | -4.08 -2.38 4.98 | 0.14 0.07 -0.01 | 0.00 0.01 | 2.12 2.14", "La11 | 4.08 -2.38 4.98 | -0.08 0.06 -0.01 | 0.00 0.01 | 2.12 2.12", "La12 | 0.00 4.75 5.01 | 0.00 -0.17 -0.03 | 0.00 0.01 | 2.12 2.14"]}, "curves_in_HSE06": {"columns": "x | Q in u½Å | the cell's energy in eV above its own minimum, of Sb_La(+2) | of Sb_La(+1). Brackets mark a point that the curve leaves out, as one charge's electrons are changing their state there or before it, and a dash one that wasn't obtained.", "points": ["-0.38 | -2.92 | 2.663 | (4.271)", "-0.30 | -2.33 | 1.452 | (3.031)", "-0.22 | -1.67 | 0.634 | (2.164)", "-0.15 | -1.15 | 0.266 | (1.739)", "0.00 | 0.00 | 0.000 | 1.253", "0.14 | 1.09 | 0.143 | 1.009", "0.29 | 2.19 | 0.454 | 0.778", "0.43 | 3.28 | 0.821 | 0.546", "0.57 | 4.37 | 1.187 | 0.338", "0.71 | 5.47 | 1.536 | 0.168", "0.86 | 6.56 | 1.869 | 0.048", "1.00 | 7.65 | 2.210 | 0.000", "1.25 | 9.59 | 2.986 | 0.242", "1.38 | 10.57 | 3.590 | 0.652", "1.52 | 11.61 | 4.551 | 1.462", "1.64 | 12.55 | 5.839 | 2.668"]}, "host_crystal": {"primitive_cell_Å": ["3.9352 0.0000 0.0000", "-1.9676 3.4080 0.0000", "0.0000 0.0000 6.1270"], "supercell_matrix": [[2, 4, 0], [2, -2, 0], [-1, -2, -2]], "nearest_image_Å": 13.6, "means_over_directions_in_r²SCAN": {"optical_permittivity": 4.45, "static_permittivity": 26.2, "mean_longitudinal_optical_phonon_meV": 64}, "masses_of_one_band_and_valley_in_HSE06": {"electron": {"density_of_states": 1.0, "harmonic_mean": 1.0}, "hole": {"density_of_states": 2.3, "harmonic_mean": 1.9}}}, "notes_on_the_results": {"notes_with_values_in_HSE06_unless_they_name_another_method": ["This Sb_La(+1) lies 0.24 eV above the lowest that was found at that charge, and so is metastable. The level between the two charges' lowest states is at 3.12 eV from the valence band's edge.", "Sb_La(+1) is never the lowest charge (a negative U), by at least 0.66 eV: +2 and 0 are equal at 2.46 eV from the valence band's edge.", "In HSE06, DD-r²SCAN, HISS and r²SCAN an atom moves by over 0.6 Å, so one straight vibration describes the change only roughly.", "In DD-r²SCAN the curves leave out one or more points at or between the minima, from where the energy or slope breaks from their trend, so barriers beyond that are less sure."]}, "run_times": ["HSE06 relaxation and search for lower electronic states in our DFT code, 4 runs (120 atoms): 21 to 36 s each on one H100.", "HSE06 in our DFT code: both charges' relaxations, the points of both curves, and the searches for lower electronic states (120 atoms): 193 s on one H100.", "HSE06 relaxation of the perfect supercell, and band edges in the primitive cell, in our DFT code (120 atoms): 19 s on one H200.", "HSE06 electron–phonon couplings with the band edges in our DFT code (120 atoms): 225 s on one H100.", "DD-r²SCAN in our DFT code: both charges' relaxations, the points of both curves, and the searches for lower electronic states (120 atoms): 295 s on one H100.", "DD-r²SCAN relaxation of the perfect supercell, and band edges in the primitive cell, in our DFT code (120 atoms): 19 s on one H200.", "HISS in our DFT code: both charges' relaxations, the points of both curves, and the searches for lower electronic states (120 atoms): 248 s on one H100.", "HISS relaxation of the perfect supercell, and band edges in the primitive cell, in our DFT code (120 atoms): 31 s on one H200.", "r²SCAN in our DFT code: both charges' relaxations, the points of both curves, and the searches for lower electronic states (120 atoms): 1,174 s on 32 vCPUs (AMD EPYC 9755).", "r²SCAN relaxation of the perfect supercell, and band edges in the primitive cell, in our DFT code (120 atoms): 18 s on 32 vCPUs (AMD EPYC)."]}